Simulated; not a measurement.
{"formula": "Sc12FeIn3", "space_group": "Cmmm", "property": "Bader charges", "method": {"name": "r²SCAN, with Bader's analysis of the density", "program": "our DFT code", "known_error": "In our tests on over 100 crystals, our DFT code's and VASP's mean charges of an element differed by 0.01 e in the median, and by about 0.3 e at most, in perchlorates, where our DFT code's match a calculation with all the electrons."}, "notes": ["Sites are numbered by element in the order of the structure's list, and are given only where an element's atoms differ by 0.05 e or more.", "A Bader charge is not an oxidation state: in a salt it's usually smaller, and in an alloy it also counts how the atoms share the space.", "Our own script averages the atoms' charges, and gives any maximum of the density on a bond between two like atoms of a non-metal or metalloid to those atoms.", "Electrons between the atoms, as in an electride, count as an atom's unless the density has a maximum there.", "The remaining notes are on the crystal's structure and ground state.", "r²SCAN puts the magnetic metals Cr, Fe and Co too low in energy beside many of their compounds, so one that has been made can seem unstable, most of all where that element is among its competing phases.", "r²SCAN can give a metal moments that are too large, or that the real one lacks, and can choose the wrong order."], "caution": "Some of these results are doubtful; see the notes after them.", "values": {"mean_charges_e": {"Sc": null, "Fe": -2.68, "In": -2.4}, "charges_of_unlike_sites_e": {"In1": -2.4, "In2": -2.43, "In3": -2.38}, "mean_basin_volumes_Å3": {"Sc": 16.1, "Fe": 35.5, "In": 40.3}, "electrons_outside_the_atoms_per_formula_unit": null}, "structure": {"cell": {"a": 9.012, "b": 35.461, "c": 4.521}, "sites": [["Sc", "4e", 0.25, 0.25, 0], ["Sc", "4g", 0.23, 0, 0], ["Sc", "4i", 0, 0.0603, 0], ["Sc", "4i", 0, 0.186, 0], ["Sc", "4i", 0, 0.3138, 0], ["Sc", "4i", 0, 0.4457, 0], ["Sc", "8p", 0.2457, 0.3767, 0], ["Sc", "8q", 0.2475, 0.4428, 0.5], ["Sc", "8q", 0.25, 0.186, 0.5], ["Fe", "2c", 0.5, 0, 0.5], ["Fe", "2d", 0, 0, 0.5], ["In", "4j", 0, 0.1224, 0.5], ["In", "4j", 0, 0.2499, 0.5], ["In", "4j", 0, 0.3786, 0.5]], "relaxed_in": "r²SCAN", "starting_structure": "a calculated one from the Alexandria database"}, "ground_state": {"method": "r²SCAN", "program": "our DFT code", "energy_above_hull_meV_per_atom": 67, "magnetic_order": "ferrimagnetic"}, "notes_on_the_results": {"notes": ["The density has maxima away from the nuclei, whose 1.54 electrons per formula unit belong to no atom.", "Some are so faint that a small change of the density could remove them. Sc has +0.95 e with them and about +0.82 without, so its charge is not settled.", "The basins leave out 3% of the cell, where the density is under 0.001 electrons per bohr³ or belongs to no atom.", "The remaining notes are on the crystal's structure and ground state.", "The crystal's relaxation began in space group P4/mmm with 16 atoms in the primitive cell, and didn't keep that symmetry."]}, "run_times": {"this_property": ["Our DFT code, r²SCAN single point with Bader charges (32 atoms, 288 k-points, spin-polarised): 15 min on 16 vCPUs (Intel Xeon)."]}}